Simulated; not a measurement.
{"material": "amorphous As₅Te₈₀Se₁₅", "nominal_atomic_percent": {"As": 5.0, "Se": 15.0, "Te": 80.0}, "how_its_cells_were_made": "A learned potential (a NEP) cooled 6 melts of about 100 atoms (starting temperature 1200 K) at 0.7 K/ps, under 0.3 GPa, and another, PET-MAD, annealed them. VASP, in r²SCAN+rVV10 without spin, then relaxed each glass's atoms and volume at 0 K. The melts were cooled under a load, which was chosen to bring six trial glasses near their measured densities. So fast a quench leaves more disorder than a real glass has, and the composition may really crystallise or unmix.", "cell": "Number 3 of 6. One cell's values scatter about the glass's.", "atoms_in_the_cell": {"As": 4, "Se": 15, "Te": 79}, "structure": {"method": "A learned potential's quench, last relaxed in r²SCAN+rVV10 by our DFT code.", "cubic_cell_side_angstrom": 15.19, "positions_angstrom": {"As": [[10.97, 13.39, 3.9], [14.2, 10.46, 12.81], [14.64, 10.45, 6.76], [7.97, 6.09, 7.14]], "Se": [[14.46, 12.19, 8.38], [1.19, 9.34, 0.04], [0.9, 3.36, 7.33], [13.51, 14.63, 10.93], [5.63, 9.12, 10.35], [8.42, 6.56, 9.47], [10.45, 0.54, 4.02], [14.57, 8.14, 12.11], [12.03, 5.63, 11.69], [9.27, 12.64, 2.38], [11.87, 5.47, 2.53], [9.56, 4.27, 6.87], [14.29, 13.86, 13.0], [2.69, 5.61, 11.17], [4.62, 0.01, 15.0]], "Te": [[4.67, 13.99, 5.98], [2.11, 3.13, 15.14], [1.31, 5.4, 3.24], [9.66, 3.22, 9.22], [9.82, 6.56, 3.73], [12.78, 14.02, 1.96], [7.43, 13.15, 4.14], [7.63, 0.23, 15.01], [2.55, 2.32, 9.12], [1.79, 13.92, 9.91], [11.8, 3.98, 13.81], [14.67, 3.95, 1.7], [4.44, 5.71, 1.22], [1.37, 3.43, 11.34], [12.42, 9.82, 14.72], [5.09, 5.36, 12.33], [2.1, 10.07, 7.29], [8.09, 9.45, 4.76], [4.87, 7.44, 14.26], [7.91, 4.54, 3.79], [10.35, 0.64, 15.1], [3.48, 1.35, 5.94], [6.82, 1.86, 8.48], [15.17, 12.71, 0.95], [14.53, 9.0, 3.26], [4.35, 0.31, 2.35], [2.92, 14.45, 12.33], [14.83, 6.76, 4.9], [6.17, 8.22, 3.01], [7.52, 10.84, 10.52], [6.63, 4.07, 1.32], [10.18, 11.9, 8.0], [5.07, 13.5, 8.71], [14.09, 5.57, 14.74], [9.42, 8.97, 9.28], [1.02, 11.21, 10.2], [11.03, 3.28, 1.56], [2.62, 9.88, 4.48], [4.64, 2.51, 14.05], [9.75, 13.1, 12.12], [14.21, 1.03, 4.55], [13.86, 2.08, 7.09], [6.48, 10.84, 6.54], [10.78, 8.94, 12.6], [9.03, 3.32, 12.85], [3.67, 10.4, 11.99], [2.23, 7.43, 8.32], [11.66, 7.89, 7.02], [5.01, 3.62, 5.37], [4.47, 10.19, 1.26], [11.84, 9.25, 2.88], [7.53, 15.11, 12.11], [15.14, 11.88, 4.54], [0.47, 0.98, 13.72], [9.97, 6.8, 14.94], [11.19, 13.15, 14.87], [5.32, 12.81, 12.05], [1.05, 14.45, 5.09], [12.01, 13.96, 7.53], [11.11, 0.24, 11.28], [6.53, 11.85, 0.62], [10.45, 0.85, 6.65], [8.72, 8.94, 1.03], [1.03, 0.07, 1.13], [8.25, 5.96, 12.84], [5.34, 8.56, 7.6], [6.98, 0.55, 3.22], [2.51, 11.48, 14.54], [5.65, 4.9, 7.78], [11.3, 10.33, 5.75], [12.22, 10.94, 11.09], [5.49, 2.1, 10.96], [12.39, 4.04, 9.79], [7.99, 10.38, 13.87], [4.14, 7.56, 4.91], [1.73, 7.7, 13.3], [14.91, 6.12, 8.56], [13.39, 8.37, 9.24], [7.72, 14.39, 8.81]]}}, "density": {"method": "The volume that VASP's r²SCAN+rVV10 gave after the learned potential's quench.", "known_error": "It was about 4% under the measured density in 32 chalcogenide glasses and films.", "g_per_cm3": 5.48}, "thermal_conductivity": {"method": "Calculated by the harmonic theory of Allen and Feldman, in r²SCAN+rVV10 without spin, by our plane-wave PAW DFT code. That relaxed the cell's atoms again at its volume, to 0.003 eV/Å, and found its force constants by perturbation theory, at 300 eV and Γ. They were interpolated to 4×4×4 wavevectors. The long-ranged forces of the Born charges are left out in this cell, where the filled and empty levels at that k-point, which may be a defect's, lie within 0.5 eV, and the levels there are smeared by 0.05 eV. A mode's diffusivity sums its couplings to the others by the heat flux, and we gave that sum's delta function a Gaussian's standard deviation of 0.26 meV, which is four spacings of the lower half of the modes. The modes have Bose–Einstein statistics, and the structure is frozen at every temperature. Anharmonicity, the long free paths of sound waves, any electrons' heat and a film's interfaces are left out.", "known_error": "It usually reads low, and it failed its check on changes. For about 35 chalcogenide glasses and films at room temperature, it gave a median of about 0.75 of the measured value, and 0.6 to 1.15 for eight in ten. Most bulk selenides read about 0.7, as did Ge₂Sb₂Te₅, the best-measured film, while one laboratory's films and two Te-rich glasses mostly read high. It followed the changes among bulk Ge–Ga–Se glasses, but among like tellurides it did worse than assuming none. Other temperatures are unchecked, and many such glasses soften or crystallise below 600 K.", "at_300_k_w_per_m_k": 0.136, "along_x_y_and_z_at_300_k_w_per_m_k": [0.154, 0.117, 0.138], "by_temperature_w_per_m_k": {"100 K": 0.13, "150 K": 0.134, "200 K": 0.135, "250 K": 0.136, "300 K": 0.136, "400 K": 0.137, "500 K": 0.137, "600 K": 0.137}}, "run_times": ["r²SCAN+rVV10 relaxation, perturbation theory and Allen–Feldman sums in our DFT code (98 atoms): 3,608 s on 16 vCPUs (AMD EPYC)."]}